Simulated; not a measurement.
{"subject": "A step of wet etching: the Si–C bond of Si(OH)₃–CH₂SiH₃, attacked in water by OH⁻, with 4 further water molecules", "context": "The cluster is a free molecule that stands for one site of SiC or SiCO, with no lattice to hold it. The etchant is met in TMAH, KOH and ammonia baths. Clusters and etchants are crossed systematically, so this needn't be a workable etch, and one step's rate isn't a film's etch rate.", "cluster_smiles": "O[Si:1](O)(O)[CH2:2][SiH3]", "etchant_smiles": "[OH-:3]", "numbered_atoms": "1 is the centre, 2 leaves it, and 3 or an atom like it attacks. Protons on N, O, S and halogens are free to move, so the names are of the starting forms.", "total_charge": -1, "method": {"search": "A learned potential (OrbMol-v2), with a correction for the solvent that we fitted to DFT, searched at random for the complexes, intermediates and saddles, with protons passing directly or by way of the other molecules. It kept only paths on which the named etchant breaks the named bond, though a water may bind the centre too, and which leave the cluster's other bonds whole. So an attack by another of the molecules, on another bond or on a capping group may be faster. Most of that search ran on a quicker network that we taught to copy the potential, which then refined the lowest. All structures are closed shells, so no path by way of radicals, or of the solid's own electrons and holes, was searched.", "structures_and_vibrations": "B3LYP-D4 in PySCF, in a C-PCM continuum of water with SMD's radii (but at least 2 Å for metals), then converged the lowest candidates, followed each saddle downhill to both its ends by relaxations in short steps, and gave the vibrations, by differences of its forces. Its basis is def2-SVP on H to F, and def2-TZVP on heavier atoms without the main groups' f functions, with diffuse functions on N, chalcogens and halogens. Every structure, vibration and energy here is from DFT or beyond. ", "energies": "Final energies are single points by PySCF, in the def2-TZVPD basis with density fitting, in SMD's continuum of water at 25 °C, with SMD18's radii for Br and I and at least 2 Å for each metal. Elements past Kr have def2's scalar-relativistic core potentials, and there is no other relativity, no spin–orbit coupling and no counterpoise correction. The second continuum is C-PCM, with 1.2 times the van der Waals radii (1.32 Å for H, and at least 2.4 Å for metals) and no surface tensions. The values in a vacuum are on the same structures. There most ions with two or more negative charges don't bind their last electrons, which only the basis holds in. CCSD(T) is a composite estimate of its basis limit in a vacuum, with ωB97M-V's solvation energy added: Hartree–Fock in quadruple zeta, MP2's correlation extrapolated from triple and quadruple zeta (both by PySCF), and Psi4's DLPNO-CCSD(T) less its local MP2 in triple zeta, with its normal cut-offs, but for a tight one on pairs and looser ones on triples. The bases are jun-cc-pV(n+d)Z for H, B to F and Al to Cl, cc-pwCVnZ for the d block, and aug-cc-pwCVnZ less its highest diffuse shell for the heavier p block, with core potentials from Cu on. The d block's outer cores and the heavier p block's d shells are correlated, and other cores are frozen. On 14 small reactions of ours, the local approximation was 0.014 eV (0.6% of their mean size) from canonical CCSD(T) on average, and at most 0.04 eV (3%), and bound every complex a little too weakly.", "charges_and_bond_orders": "Charges, Wiberg's bond orders (both in intrinsic atomic orbitals) and frontier levels are ωB97M-V's in SMD. Atoms are numbered by their lines in that point's own structure, and angles are in degrees.", "free_energies": "A free energy adds to each method's energy the zero-point and thermal terms of a rigid rotor and harmonic oscillator, with Grimme's free-rotor entropy for soft modes, at 1 mol/L. Each state is the lowest arrangement that was found for it, with no symmetry number or entropy of conformers, so values are for one bond. Changes of conformer and of hydrogen bonds, the moves of protons away from an intermediate's centre or within the reactants' and products' complexes, and a metal's uptake of water are all taken to be fast.", "barriers_and_rates": "The barrier is the largest rise in free energy along the path, from the separate reactants, their complex, or any intermediate that is reached before that rise's top. B3LYP-D4, with estimated thermal terms, judges which minima off the path are so reached. But where such a minimum seemed deep enough to raise the barrier, and its way in lay within about 30 kJ/mol of that top, ωB97M-V at 25 °C settles it for all methods. Every method's barrier is along the path that is lowest by ωB97M-V, which needn't be its own lowest. Rates are Eyring's, with no tunnelling or recrossing. The continuum is that of pure water at 25 °C at every temperature, which is a rough stand-in for a hot or concentrated bath, and its own entropy is counted in the energy. Bringing molecules together costs a gas's entropy here, so a barrier from the separate reactants probably grows too fast with temperature, by roughly 15 kJ/mol in 100 K, and these rates give no reliable activation energy."}, "known_errors": "These calculations missed their check against measurements, in every method. On 31 measured rates of molecules in water, ωB97M-V's barriers are 13 kJ/mol (17%) off on average, which is over a hundredfold in rate. It orders 49 of 53 clearly different pairs of molecules' rates rightly, but its differences are about as far off as the measured ones are large. Against 19 etch rates of Si, Ge and their compounds, each taken as one site's barrier, it's 27 kJ/mol (30%) off, and orders only 16 of 21 clear pairs rightly, so it doesn't predict selectivities. Its 22 activation energies are 30 kJ/mol (51%) too low on average. No molecule tested an oxidation, fluoride's attack on Si, or any bond of Si or Ge but Si–O, and nothing tested HfO₂, ZrO₂, a low-k film or any III–V compound but AlN. Water's own path also runs in such a bath, so a barrier above water's doesn't mean that this etchant slows the step. In our own tests, three new searches in place of the one, with an earlier and less thorough way of following them up, moved 102 barriers by 4 kJ/mol (6%) on average, 13 of them by over 10, and by at most 26. Converging and vibrating the structures again in a triple-zeta basis on every atom moved 21 smaller cases' barriers by 1.2 kJ/mol (1.4%) on average, and by at most 4. The forces leave out the grid's response. Adding it, on a finer grid, moved 34 structures' free energies by 0.3 kJ/mol on average (0.4% of a typical barrier), and by at most 3.", "separate_reactants": {"about": "The zero of every level is the cluster alone at 1 mol/L, and the etchant together with its waters at 1 mol/L, each in the continuum. The etchant's waters are arranged as in a further search, for forms with fewer hydrogen bonds, whose softer vibrations lower the free energy. ", "cluster": {"centre": "Si2", "centre's_charge": 1.86, "centre's_neighbours": [{"atoms": "Si2–C5", "group": "CH₂(Si), which leaves", "length_ang": 1.842, "bond_order": 0.78, "charge": -1.14}, {"atoms": "Si2–O1", "group": "OH", "length_ang": 1.65, "bond_order": 0.75, "charge": -0.92, "hydrogen_bonds_accepted": 0, "angle_from_the_leaving_atom": 107}, {"atoms": "Si2–O3", "group": "OH", "length_ang": 1.645, "bond_order": 0.75, "charge": -0.92, "hydrogen_bonds_accepted": 0, "angle_from_the_leaving_atom": 108}, {"atoms": "Si2–O4", "group": "OH", "length_ang": 1.652, "bond_order": 0.75, "charge": -0.91, "hydrogen_bonds_accepted": 0, "angle_from_the_leaving_atom": 115}], "highest_filled_eV": -10.857, "lowest_empty_eV": 0.716}, "etchant_with_its_waters": {"molecules": "OH⁻ + 4 H₂O", "highest_filled_eV": -9.997}}, "mechanism": "associative: the centre takes a new group, and the bond breaks afterwards", "lowest_path_found": [{"point": "the reactants' complex", "molecules": "Si₂CH₇O₃⁻ + 5 H₂O", "free_energy_at_25_C_kJ_per_mol": {"ωB97M-V": -7.8, "PBE0-D3(BJ)": -10.9, "r²SCAN-D4": -13.5, "LC-ωPBE-D3(BJ)": -2.6, "ωB97M-V in C-PCM": -14.3}, "energy_without_thermal_terms_by_ωB97M-V_kJ_per_mol": -82.2, "centre": "Si2", "centre's_charge": 1.77, "centre's_neighbours": [{"atoms": "Si2–C5", "group": "CH₂(Si), which leaves", "length_ang": 1.863, "bond_order": 0.76, "charge": -1.13}, {"atoms": "Si2–O1", "group": "OH", "length_ang": 1.671, "bond_order": 0.71, "charge": -0.94, "hydrogen_bonds_accepted": 0, "angle_from_the_leaving_atom": 106}, {"atoms": "Si2–O3", "group": "OH", "length_ang": 1.669, "bond_order": 0.71, "charge": -0.95, "hydrogen_bonds_accepted": 0, "angle_from_the_leaving_atom": 106}, {"atoms": "Si2–O4", "group": "O", "length_ang": 1.606, "bond_order": 0.91, "charge": -1.03, "hydrogen_bonds_accepted": 3, "angle_from_the_leaving_atom": 114}], "imaginary_modes_counted_as_real_per_cm": ["15i"]}, {"point": "saddle 1", "what": "Between the two ends of its descents, Si2–O7 forms and H13 moves from O7 to O3.", "unstable_mode_per_cm": "196i", "that_mode_mostly_changes": ["Si2–O7"], "free_energy_at_25_C_kJ_per_mol": {"ωB97M-V": 55.1, "PBE0-D3(BJ)": 57.6, "r²SCAN-D4": 52.3, "LC-ωPBE-D3(BJ)": 62.7, "ωB97M-V in C-PCM": 47.7}, "energy_without_thermal_terms_by_ωB97M-V_kJ_per_mol": -27.8, "centre": "Si2", "centre's_charge": 1.78, "centre's_neighbours": [{"atoms": "Si2–C5", "group": "CH₂(Si), which leaves", "length_ang": 1.862, "bond_order": 0.77, "charge": -1.11}, {"atoms": "Si2–O1", "group": "OH", "length_ang": 1.667, "bond_order": 0.72, "charge": -0.9, "hydrogen_bonds_accepted": 1, "angle_from_the_leaving_atom": 118}, {"atoms": "Si2–O3", "group": "OH", "length_ang": 1.679, "bond_order": 0.69, "charge": -0.89, "hydrogen_bonds_accepted": 1, "angle_from_the_leaving_atom": 120}, {"atoms": "Si2–O4", "group": "OH", "length_ang": 1.698, "bond_order": 0.66, "charge": -0.94, "hydrogen_bonds_accepted": 0, "angle_from_the_leaving_atom": 99}, {"atoms": "Si2–O7", "group": "OH", "length_ang": 2.327, "bond_order": 0.23, "charge": -0.91, "hydrogen_bonds_accepted": 2, "angle_from_the_leaving_atom": 86}]}, {"point": "intermediate 1", "what": "an adduct", "molecules": "Si₂CH₉O₄⁻ + 4 H₂O", "free_energy_at_25_C_kJ_per_mol": {"ωB97M-V": 33.0, "PBE0-D3(BJ)": 37.5, "r²SCAN-D4": 32.1, "LC-ωPBE-D3(BJ)": 40.5, "ωB97M-V in C-PCM": 28.2}, "energy_without_thermal_terms_by_ωB97M-V_kJ_per_mol": -59.0, "centre": "Si2", "centre's_charge": 1.76, "centre's_neighbours": [{"atoms": "Si2–C5", "group": "CH₂(Si), which leaves", "length_ang": 1.893, "bond_order": 0.73, "charge": -1.1}, {"atoms": "Si2–O1", "group": "OH", "length_ang": 1.709, "bond_order": 0.65, "charge": -0.89, "hydrogen_bonds_accepted": 1, "angle_from_the_leaving_atom": 122}, {"atoms": "Si2–O3", "group": "OH", "length_ang": 1.712, "bond_order": 0.66, "charge": -0.88, "hydrogen_bonds_accepted": 1, "angle_from_the_leaving_atom": 118}, {"atoms": "Si2–O4", "group": "OH", "length_ang": 1.817, "bond_order": 0.52, "charge": -0.92, "hydrogen_bonds_accepted": 1, "angle_from_the_leaving_atom": 93}, {"atoms": "Si2–O7", "group": "OH", "length_ang": 1.784, "bond_order": 0.53, "charge": -0.9, "hydrogen_bonds_accepted": 1, "angle_from_the_leaving_atom": 94}]}, {"point": "saddle 2", "what": "Between the two ends of its descents, Si2–C5 breaks and H12 moves from O1 to C5.", "unstable_mode_per_cm": "187i", "that_mode_mostly_changes": ["Si2–C5", "C5–H12"], "free_energy_at_25_C_kJ_per_mol": {"ωB97M-V": 96.7, "PBE0-D3(BJ)": 97.2, "r²SCAN-D4": 93.5, "LC-ωPBE-D3(BJ)": 115.7, "ωB97M-V in C-PCM": 86.5}, "energy_without_thermal_terms_by_ωB97M-V_kJ_per_mol": 18.6, "centre": "Si2", "centre's_charge": 1.89, "centre's_neighbours": [{"atoms": "Si2–C5", "group": "CH₂(Si), which leaves", "length_ang": 2.812, "bond_order": 0.17, "charge": -1.25}, {"atoms": "Si2–O1", "group": "OH", "length_ang": 1.668, "bond_order": 0.69, "charge": -0.89, "hydrogen_bonds_accepted": 1, "angle_from_the_leaving_atom": 77}, {"atoms": "Si2–O3", "group": "OH", "length_ang": 1.65, "bond_order": 0.73, "charge": -0.95, "hydrogen_bonds_accepted": 0, "angle_from_the_leaving_atom": 179}, {"atoms": "Si2–O4", "group": "OH", "length_ang": 1.65, "bond_order": 0.74, "charge": -0.91, "hydrogen_bonds_accepted": 0, "angle_from_the_leaving_atom": 80}, {"atoms": "Si2–O7", "group": "OH", "length_ang": 1.664, "bond_order": 0.69, "charge": -0.88, "hydrogen_bonds_accepted": 1, "angle_from_the_leaving_atom": 78}], "other_changing_bonds": [{"atoms": "C5–H12", "length_ang": 2.205, "bond_order": 0.04}]}, {"point": "the products' complex", "molecules": "SiH₃O₄⁻ + SiCH₆ + 4 H₂O", "free_energy_at_25_C_kJ_per_mol": {"ωB97M-V": -81.2, "PBE0-D3(BJ)": -76.1, "r²SCAN-D4": -86.9, "LC-ωPBE-D3(BJ)": -70.5, "ωB97M-V in C-PCM": -84.6}, "energy_without_thermal_terms_by_ωB97M-V_kJ_per_mol": -158.9, "centre": "Si2", "centre's_charge": 1.86, "centre's_neighbours": [{"atoms": "Si2–C5", "group": "CH₃(Si), which leaves", "length_ang": 4.347, "bond_order": 0, "charge": -0.88}, {"atoms": "Si2–O1", "group": "OH", "length_ang": 1.66, "bond_order": 0.71, "charge": -0.95, "hydrogen_bonds_accepted": 0}, {"atoms": "Si2–O3", "group": "OH", "length_ang": 1.664, "bond_order": 0.7, "charge": -0.95, "hydrogen_bonds_accepted": 0}, {"atoms": "Si2–O4", "group": "O", "length_ang": 1.59, "bond_order": 0.95, "charge": -1.1, "hydrogen_bonds_accepted": 2}, {"atoms": "Si2–O7", "group": "OH", "length_ang": 1.659, "bond_order": 0.7, "charge": -0.93, "hydrogen_bonds_accepted": 0}]}], "barrier": {"at_25_C_kJ_per_mol": {"ωB97M-V": 104.5, "PBE0-D3(BJ)": 108.1, "r²SCAN-D4": 107.0, "LC-ωPBE-D3(BJ)": 118.3, "ωB97M-V in C-PCM": 100.9}, "range_over_the_methods_kJ_per_mol": 17.4, "that_range_as_percent_of_ωB97M-V's_barrier": 17, "by_ωB97M-V_it_runs": "from the reactants' complex to saddle 2", "its_parts_by_ωB97M-V_kJ_per_mol": {"energy_in_a_vacuum": 67.7, "the_continuum": 33.1, "zero_point_energy": -1.9, "thermal_enthalpy": -2.8, "minus_T_times_entropy": 8.4}, "the_same_rise_by_the_structures'_B3LYP-D4_kJ_per_mol": 136.7}, "rates": [{"celsius": 25, "barrier_by_ωB97M-V_kJ_per_mol": 104.5, "log10_of_the_rate_per_second_with_1_mol_per_L_of_etchant": {"ωB97M-V": -5.5, "PBE0-D3(BJ)": -6.1, "r²SCAN-D4": -6.0, "LC-ωPBE-D3(BJ)": -7.9, "ωB97M-V in C-PCM": -4.9}, "log10_of_the_dilute_rate_constant_from_the_separate_reactants_by_ωB97M-V_L_per_mol_s": -4.1}, {"celsius": 80, "barrier_by_ωB97M-V_kJ_per_mol": 108.6, "log10_of_the_rate_per_second_with_1_mol_per_L_of_etchant": {"ωB97M-V": -3.2, "PBE0-D3(BJ)": -3.3, "r²SCAN-D4": -3.1, "LC-ωPBE-D3(BJ)": -6.0, "ωB97M-V in C-PCM": -2.2}}], "net_reaction": {"about": "That bond's reaction with the neutral reagent, between separate molecules in the continuum with no explicit water, each at 1 mol/L but for water, which is pure. Against eight measured equilibria, ωB97M-V's net reactions are 28 kJ/mol (109%) too favourable for the four in which HF replaces a borate's OH, and 6 (47%) off on average for the rest.", "smiles": "O + O[Si](O)(O)C[SiH3] >> C[SiH3] + O[Si](O)(O)O", "free_energy_at_25_C_kJ_per_mol": {"ωB97M-V": -95.7, "PBE0-D3(BJ)": -90.2, "r²SCAN-D4": -100.4, "LC-ωPBE-D3(BJ)": -89.5, "CCSD(T)": -96.1, "ωB97M-V in C-PCM": -101.7}, "energy_without_thermal_terms_by_ωB97M-V_kJ_per_mol": -82.9}, "starts_in_the_search": 8089, "doubts": ["Some of these results are doubtful; see the notes after them."], "series": ["Si–CH₂SiH₃, with OH or F on the centre, in which what changes is the number of F groups on the centre", "Si(OH)₃ bound to a bridging C, in which what changes is the group that leaves", "Si(OH)–CH₂SiH₃, with OH or CH₂SiH₃ on the centre, in which what changes is the number of CH₂SiH₃ groups on the centre", "Si(OH)₃ bound to SiH₃ through a bridge, in which what changes is the bridge", "Si(OH)₃–CH₂SiH₃ with each etchant"], "structures_ang": {"the separate cluster": ["O -1.089 -1.054 -1.231", "Si 0.405 -0.538 -0.759", "O 1.176 -1.625 0.206", "O 1.382 -0.367 -2.080", "C 0.154 1.007 0.211", "Si -0.851 0.900 1.792", "H -1.162 -1.797 -1.848", "H 1.518 -2.446 -0.178", "H 1.048 0.132 -2.840", "H -0.332 1.747 -0.449", "H 1.149 1.413 0.467", "H -0.219 -0.029 2.763", "H -0.950 2.239 2.430", "H -2.228 0.418 1.516"], "the reactants' complex": ["O 0.123 -0.503 -1.786", "Si 0.014 0.545 -0.489", "O -1.603 0.868 -0.226", "O 0.705 -0.077 0.821", "C 0.770 2.147 -1.063", "Si 0.046 2.967 -2.578", "O -0.828 -2.954 -0.764", "O 1.364 -2.617 0.783", "O -2.652 -1.515 0.843", "O -0.826 -0.826 2.827", "O 2.601 1.296 2.053", "H -0.209 -1.409 -1.606", "H -2.107 0.101 0.131", "H 1.880 0.792 1.568", "H 1.844 1.971 -1.251", "H 0.714 2.869 -0.228", "H -1.387 3.310 -2.380", "H 0.763 4.230 -2.903", "H 0.140 2.085 -3.771", "H -0.920 -3.818 -1.192", "H 1.277 -2.924 1.698", "H 1.154 -1.629 0.816", "H -2.093 -1.360 1.641", "H -0.029 -3.016 -0.177", "H -1.115 -0.043 3.318", "H -0.232 -0.475 2.091", "H 2.721 2.106 1.537", "H -2.115 -2.120 0.286"], "saddle 1": ["O -0.163 1.105 -1.335", "Si -0.623 0.855 0.248", "O -1.216 -0.669 0.632", "O -2.133 1.631 0.210", "C 0.196 1.889 1.562", "Si 0.016 1.236 3.303", "O 1.325 -0.417 0.282", "O -2.870 -1.774 -1.364", "O 2.624 0.856 -1.515", "O -0.618 -1.177 -2.967", "O 1.208 -2.481 -1.328", "H 0.800 1.049 -1.524", "H -0.470 -1.291 0.660", "H -2.817 1.181 -0.307", "H -0.261 2.894 1.539", "H 1.270 2.007 1.353", "H 0.635 2.161 4.291", "H -1.414 1.074 3.675", "H 0.679 -0.087 3.455", "H 1.730 -0.505 1.156", "H -2.421 -1.423 -0.566", "H -2.181 -1.644 -2.053", "H 2.906 0.215 -2.184", "H 2.256 0.297 -0.743", "H -0.556 -0.305 -2.522", "H 0.026 -1.723 -2.456", "H 1.276 -1.735 -0.646", "H 0.796 -3.221 -0.856"], "intermediate 1": ["O 1.131 0.458 -0.386", "Si -0.560 0.211 -0.376", "O -1.233 -1.141 0.431", "O -0.321 -0.766 -1.889", "C -1.748 1.421 -1.216", "Si -0.885 2.874 -2.003", "O -0.553 1.107 1.168", "O 0.181 -2.025 2.652", "O 2.381 -1.754 0.905", "O 0.955 0.592 3.289", "O 1.246 -2.972 -1.434", "H 1.515 0.176 -1.229", "H 0.436 0.821 2.462", "H -1.138 -0.943 -2.375", "H -2.465 1.830 -0.484", "H -2.332 0.923 -2.009", "H -0.127 3.673 -1.003", "H -1.846 3.802 -2.663", "H 0.080 2.435 -3.048", "H -1.440 1.199 1.541", "H 0.458 -1.168 3.047", "H -0.387 -1.747 1.894", "H 2.044 -0.907 0.540", "H 1.700 -1.989 1.574", "H -1.332 -1.906 -0.153", "H 1.885 0.678 3.035", "H 0.653 -2.208 -1.653", "H 1.700 -2.674 -0.618"], "saddle 2": ["O -0.860 -1.331 0.349", "Si 0.291 -1.593 -0.828", "O 1.434 -2.471 -0.024", "O -0.114 -2.670 -2.011", "C -1.677 -0.110 -2.181", "Si -2.182 1.474 -1.452", "O 1.154 -0.257 -1.316", "O -0.147 -0.177 2.705", "O 2.705 1.183 0.498", "O 0.412 2.320 1.646", "O 2.462 -1.067 2.129", "H -1.563 -0.813 -0.094", "H 1.843 -2.033 0.762", "H -0.815 -2.307 -2.576", "H -1.169 0.032 -3.155", "H -2.547 -0.774 -2.345", "H -0.993 2.332 -1.117", "H -3.090 2.434 -2.184", "H -2.886 1.264 -0.143", "H 0.565 0.358 -1.786", "H -0.499 -0.642 1.905", "H -0.783 -0.345 3.417", "H 1.972 1.688 0.921", "H 2.244 0.689 -0.216", "H 0.125 1.476 2.069", "H -0.173 2.423 0.878", "H 1.602 -0.829 2.537", "H 2.691 -0.258 1.612"], "the products' complex": ["O 0.606 0.193 3.000", "Si 0.959 -0.078 1.401", "O 0.372 -1.578 0.982", "O 0.441 1.071 0.431", "C 1.007 -1.562 -2.684", "Si 2.251 -0.169 -2.743", "O 2.607 -0.260 1.467", "O -2.167 0.659 2.949", "O -2.392 -1.127 0.767", "O -1.592 0.608 -1.141", "O -1.241 2.816 1.452", "H -0.356 0.338 3.156", "H -0.603 -1.603 0.871", "H 1.519 -2.538 -2.675", "H 0.390 -1.487 -1.776", "H 0.344 -1.526 -3.563", "H 3.131 -0.292 -3.938", "H 3.129 -0.182 -1.542", "H 1.582 1.157 -2.808", "H 3.074 -0.251 0.619", "H -1.974 1.495 2.463", "H -2.380 0.013 2.241", "H -2.252 -0.533 -0.018", "H -3.113 -1.729 0.529", "H -0.759 0.776 -0.588", "H -1.286 0.145 -1.935", "H -0.758 3.444 2.009", "H -0.538 2.199 1.072"]}, "notes_on_the_results": {"doubts": ["The structures' own method gives a barrier 32 kJ/mol higher, so ωB97M-V's own saddle may lie elsewhere."]}, "run_times": ["search by a learned potential (OrbMol-v2) plus a model of solvation (28 atoms): 582 s on 32 vCPUs (Intel Xeon).", "convergence of saddles, with the descents to their ends, by B3LYP-D4 in C-PCM water, in PySCF, 2 runs (28 atoms): 592 to 789 s each on 8 vCPUs (AMD EPYC).", "relaxation of the lowest candidates by B3LYP-D4 in C-PCM water, in PySCF, 3 runs (28 atoms): 403 to 504 s each on 8 vCPUs (AMD EPYC).", "vibrations by B3LYP-D4 in C-PCM water, in PySCF, 5 runs (28 atoms): 772 to 1,104 s each on 16 vCPUs (AMD EPYC).", "search by a learned potential (OrbMol-v2) plus a model of solvation, 2 runs (14 atoms): 36 to 384 s each on 16 vCPUs (AMD EPYC).", "relaxation of the lowest candidates by B3LYP-D4 in C-PCM water, in PySCF, 5 runs (3 to 14 atoms): 17 to 429 s each on 4 vCPUs (AMD EPYC, Intel Xeon).", "vibrations by B3LYP-D4 in C-PCM water, in PySCF, 5 runs (3 to 14 atoms): 7 to 440 s each on 4 vCPUs (AMD EPYC, Intel Xeon).", "search by a learned potential (OrbMol-v2) plus a model of solvation, with no result as it stopped with an error: 64 s on 16 vCPUs (AMD EPYC).", "search by a learned potential (OrbMol-v2) plus a model of solvation, 3 runs (3 to 9 atoms): 10 to 208 s each on 4 vCPUs (AMD EPYC, Intel Xeon).", "def2-TZVPD single points in PySCF, in four functionals in SMD water, and in ωB97M-V also in C-PCM and a vacuum, 10 runs (3 to 28 atoms): 18 to 1,258 s each on 4 vCPUs (AMD EPYC, Intel Xeon)."]}